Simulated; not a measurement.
{"formula": "GeNTe", "space_group": "C2/m", "property": "surface energy and band edges", "of": {"face": "(0 0 1)", "terminations": ["N, with N at 0.42 Å beneath it as cut", "Te, with Ge at 0.37 Å beneath it as cut"]}, "method": {"name": "r²SCAN+rVV10 on a slab, with HSE06 for the band edges that are marked so", "program": "dft", "known_error": "In our tests on ten faces, ionisation energies were on average 0.4 eV off in HSE06 and 0.8 in r²SCAN, and up to 1.1 and 1.7 too low (MgO), and seven faces' affinities 0.3 and 0.4 eV off on average, and up to 0.9 and 1.2; the surface energy is untested."}, "notes": ["Layers, chains or molecules can stay where they began, with forces under the limit, so the outer atoms' moves are unsure.", "The cut breaks no bond between nearest neighbours.", "The slab's two sides differ, so its energy and stress are their means, and any pair of numbers is in the order of the terminations.", "The slab is bare and stoichiometric. A learned potential (PET-OMat) chose its cut, and r²SCAN+rVV10 relaxed it from the crystal's own positions, with its middle held. A reconstruction may have been missed.", "The values leave out spin–orbit coupling."], "caution": "Some of these results are doubtful; see the notes after them.", "structure": {"cell": {"a": 5.959, "b": 5.957, "c": 9.375, "beta": 102.46}, "sites": [["Ge", "4i", 0.2071, 0, 0.3731], ["N", "4i", 0.0927, 0, 0.0229], ["Te", "4i", 0.3069, 0, 0.6674]], "relaxed_in": "r²SCAN+rVV10", "starting_structure": "a calculated one from the Alexandria database", "slab": {"atoms": 18, "thickness_A": 27.5, "surface_cell": {"a": 4.21, "b": 4.21, "gamma": 90.0}}}, "values": {"mean_surface_energy_J_per_m2": null, "ionisation_energy_eV": [4.04, 4.12], "electron_affinity_eV": [3.6, 3.68], "ionisation_energy_hse06_eV": [4.13, 4.24], "electron_affinity_hse06_eV": [3.38, 3.48], "mean_tensile_surface_stress_averaged_over_directions_N_per_m": -0.6, "outer_atoms_move_out_from_slab_middle_A": [{"N": 0.15}, {"Te": -0.04}]}, "ground_state": {"method": "r²SCAN+rVV10", "program": "dft", "energy_above_hull_meV_per_atom": 170, "magnetic_order": "none"}, "notes_on_the_results": {"notes": ["Relaxed in a learned potential, the crystal would itself distort in this face's cell. That may have lowered the surface energy by up to 0.02 J/m², so it isn't given as a value. The slab's free planes may have distorted too, so its other values are less sure.", "The remaining notes are on the crystal's structure and ground state.", "In r²SCAN+rVV10, a gap as narrow as this crystal's is often half the real one, or less."]}, "run_times": {"this_property": ["The learned potential PET-OMat, first guess at the structure, which DFT may not use (6 atoms): 8 s on 4 vCPUs (AMD EPYC).", "The learned potential PET-OMat, screening and relaxations of candidate slabs, 3 runs (at most 128 atoms): from 70 s (1 face) to 6.1 min (14 faces) on 16 vCPUs (AMD EPYC), summing to 10 min.", "r²SCAN+rVV10 single point, 14 runs: from 6 s (6 atoms, 240 k-points) to 85 s (54 atoms, 15 k-points, cell with vacuum) on 16 vCPUs, summing to 7.6 min.", "r²SCAN+rVV10 single point, 4 runs: from 7 s (6 atoms, 196 k-points) to 19 s (12 atoms, 49 k-points, cell with vacuum) on 4 vCPUs (AMD EPYC), summing to 47 s.", "r²SCAN+rVV10 relaxation in a fixed cell, 8 runs (cell with vacuum): from 22 s (12 atoms, 36 k-points, 9 steps) to 3.0 min (54 atoms, 8 k-points, 18 steps) on 16 vCPUs, summing to 11 min.", "r²SCAN+rVV10 single point with band energies, 4 runs (cell with vacuum): from 49 s (18 atoms, 49 k-points, bands at 34 k-points) to 2.2 min (54 atoms, 15 k-points, bands at 22 k-points) on 16 vCPUs, summing to 5.7 min.", "r²SCAN+rVV10 single point with band energies, 2 runs (6 atoms, bands at 1 k-point): 6 s (147 k-points) and 7 s (128 k-points) on 4 vCPUs (AMD EPYC).", "HSE06 single point with band energies (6 atoms, 128 k-points, bands at 6 k-points): 18 s on 16 vCPUs (AMD EPYC).", "HSE06 single point, 4 runs (cell with vacuum): from 16 s (12 atoms, 16 k-points) to 3.5 min (36 atoms, 6 k-points) on 16 vCPUs, summing to 6.6 min.", "Together these used 11 vCPU-hours.", "These runs were for 4 cuts of its faces together."]}}